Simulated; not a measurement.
{"series": "decomposition of an adsorbed fragment, as the crystal changes (reaction: PH₂* → PH* + H*; face: (001)-2×1; cover of the other sites: none; site: the two atoms of one dimer; other atom's group: H; strain: strained by −3.0% in its plane)", "what_changes": "the crystal", "about": "These values are gathered from the members' own records, and the series may have further members that aren't given here. A pair of members is compared in the methods that have both. The methods disagree on it if two put it in opposite orders, each by more than any stated margin, and it's otherwise too close to tell if one is within that margin. Signs are counted likewise. A percentage is null where the mean size is within the margin. Agreement between methods doesn't show that they're right.", "quantities": [{"quantity": "the barrier from the lowest earlier minimum on the surface to the saddle, in eV", "methods_and_checks": ["Plane-wave PAW DFT on slabs in the DFT code, with no zero-point terms. A learned potential proposed the structures, r²SCAN+rVV10 converged them, and any other method is a single point on those. This sort of step missed our check against measurements. Against a barrier that we estimated from the measured lifetime of SiH₃ on Si(001) and an assumed prefactor, with zero-point terms added and the lowest of our mechanisms, r²SCAN+rVV10 was 0.34 eV too low (36% of its size). On the same structures the error was 0.34 eV (37%) in HSE06-D3(BJ), 0.53 eV (56%) in rev-vdW-DF2, 0.40 eV (43%) in RPBE. RPBE has no dispersion term, so can put a state that dispersion binds, as it does a large adsorbed molecule, far too high. The methods' agreement is therefore also counted without it."], "members": [{"member": "Ge, at the two atoms of one dimer (Ge–PH₂ and Ge–H)", "note": "Its own record lists a doubt. The program warned of one of its states in HSE06-D3(BJ).", "r²SCAN+rVV10": 1.33, "HSE06-D3(BJ)": 1.6, "rev-vdW-DF2": 1.16, "RPBE": 1.19}, {"member": "Si, at the two atoms of one dimer (Si–PH₂ and Si–H)", "note": "Its own record lists a doubt. In one of its states a bare dimer is flat, and the methods disagree on what that costs.", "r²SCAN+rVV10": 0.86, "HSE06-D3(BJ)": 1.02, "rev-vdW-DF2": 0.98, "RPBE": 1.02}], "agreement": {"margin": 0.03, "all methods but RPBE": {"on_each_member's_sign": {"agree": 2, "disagree": 0}, "on_each_pair's_order": {"agree": 1, "disagree": 0}}, "all methods": {"on_each_member's_sign": {"agree": 2, "disagree": 0}, "on_each_pair's_order": {"agree": 1, "disagree": 0}}, "HSE06-D3(BJ) against r²SCAN+rVV10": {"on_each_member's_sign": {"agree": 2, "disagree": 0}, "on_each_pair's_order": {"agree": 1, "disagree": 0}, "mean_difference": 0.215, "mean_absolute_difference_as_percent_of_the_mean_size": 19.6, "mean_absolute_difference_in_changes_between_members_as_percent_of_their_mean_size": 23.4}, "rev-vdW-DF2 against r²SCAN+rVV10": {"on_each_member's_sign": {"agree": 2, "disagree": 0}, "on_each_pair's_order": {"agree": 1, "disagree": 0}, "mean_difference": -0.025, "mean_absolute_difference_as_percent_of_the_mean_size": 13.2, "mean_absolute_difference_in_changes_between_members_as_percent_of_their_mean_size": 61.7}, "RPBE against r²SCAN+rVV10": {"on_each_member's_sign": {"agree": 2, "disagree": 0}, "on_each_pair's_order": {"agree": 1, "disagree": 0}, "mean_difference": 0.01, "mean_absolute_difference_as_percent_of_the_mean_size": 13.7, "mean_absolute_difference_in_changes_between_members_as_percent_of_their_mean_size": 63.8}}}, {"quantity": "the largest rise on the whole way from the reactants to the products, any desorption included, in eV", "methods_and_checks": ["Plane-wave PAW DFT on slabs in the DFT code, with no zero-point terms. A learned potential proposed the structures, r²SCAN+rVV10 converged them, and any other method is a single point on those. This sort of step missed our check against measurements. Against a barrier that we estimated from the measured lifetime of SiH₃ on Si(001) and an assumed prefactor, with zero-point terms added and the lowest of our mechanisms, r²SCAN+rVV10 was 0.34 eV too low (36% of its size). On the same structures the error was 0.34 eV (37%) in HSE06-D3(BJ), 0.53 eV (56%) in rev-vdW-DF2, 0.40 eV (43%) in RPBE. RPBE has no dispersion term, so can put a state that dispersion binds, as it does a large adsorbed molecule, far too high. The methods' agreement is therefore also counted without it."], "members": [{"member": "Ge, at the two atoms of one dimer (Ge–PH₂ and Ge–H)", "note": "Its own record lists a doubt. The program warned of one of its states in HSE06-D3(BJ).", "r²SCAN+rVV10": 1.33, "HSE06-D3(BJ)": 1.6, "rev-vdW-DF2": 1.16, "RPBE": 1.19}, {"member": "Si, at the two atoms of one dimer (Si–PH₂ and Si–H)", "note": "Its own record lists a doubt. In one of its states a bare dimer is flat, and the methods disagree on what that costs.", "r²SCAN+rVV10": 0.86, "HSE06-D3(BJ)": 1.02, "rev-vdW-DF2": 0.98, "RPBE": 1.02}], "agreement": {"margin": 0.03, "all methods but RPBE": {"on_each_member's_sign": {"agree": 2, "disagree": 0}, "on_each_pair's_order": {"agree": 1, "disagree": 0}}, "all methods": {"on_each_member's_sign": {"agree": 2, "disagree": 0}, "on_each_pair's_order": {"agree": 1, "disagree": 0}}, "HSE06-D3(BJ) against r²SCAN+rVV10": {"on_each_member's_sign": {"agree": 2, "disagree": 0}, "on_each_pair's_order": {"agree": 1, "disagree": 0}, "mean_difference": 0.215, "mean_absolute_difference_as_percent_of_the_mean_size": 19.6, "mean_absolute_difference_in_changes_between_members_as_percent_of_their_mean_size": 23.4}, "rev-vdW-DF2 against r²SCAN+rVV10": {"on_each_member's_sign": {"agree": 2, "disagree": 0}, "on_each_pair's_order": {"agree": 1, "disagree": 0}, "mean_difference": -0.025, "mean_absolute_difference_as_percent_of_the_mean_size": 13.2, "mean_absolute_difference_in_changes_between_members_as_percent_of_their_mean_size": 61.7}, "RPBE against r²SCAN+rVV10": {"on_each_member's_sign": {"agree": 2, "disagree": 0}, "on_each_pair's_order": {"agree": 1, "disagree": 0}, "mean_difference": 0.01, "mean_absolute_difference_as_percent_of_the_mean_size": 13.7, "mean_absolute_difference_in_changes_between_members_as_percent_of_their_mean_size": 63.8}}}, {"quantity": "the reaction energy, in eV", "methods_and_checks": ["Plane-wave PAW DFT on slabs in the DFT code, with no zero-point terms. A learned potential proposed the structures, r²SCAN+rVV10 converged them, and any other method is a single point on those. This sort of step missed our check against measurements. Against a barrier that we estimated from the measured lifetime of SiH₃ on Si(001) and an assumed prefactor, with zero-point terms added and the lowest of our mechanisms, r²SCAN+rVV10 was 0.34 eV too low (36% of its size). On the same structures the error was 0.34 eV (37%) in HSE06-D3(BJ), 0.53 eV (56%) in rev-vdW-DF2, 0.40 eV (43%) in RPBE. RPBE has no dispersion term, so can put a state that dispersion binds, as it does a large adsorbed molecule, far too high. The methods' agreement is therefore also counted without it."], "members": [{"member": "Ge, at the two atoms of one dimer (Ge–PH₂ and Ge–H)", "note": "Its own record lists a doubt.", "r²SCAN+rVV10": -0.09, "HSE06-D3(BJ)": 0.01, "rev-vdW-DF2": 0.04, "RPBE": 0.08}, {"member": "Si, at the two atoms of one dimer (Si–PH₂ and Si–H)", "note": "Its own record lists a doubt. In one of its states a bare dimer is flat, and the methods disagree on what that costs.", "r²SCAN+rVV10": -0.74, "HSE06-D3(BJ)": -0.66, "rev-vdW-DF2": -0.63, "RPBE": -0.57}], "agreement": {"margin": 0.03, "all methods but RPBE": {"on_each_member's_sign": {"agree": 1, "disagree": 1}, "on_each_pair's_order": {"agree": 1, "disagree": 0}}, "all methods": {"on_each_member's_sign": {"agree": 1, "disagree": 1}, "on_each_pair's_order": {"agree": 1, "disagree": 0}}, "HSE06-D3(BJ) against r²SCAN+rVV10": {"on_each_member's_sign": {"agree": 1, "disagree": 0, "too_close_to_tell": 1}, "on_each_pair's_order": {"agree": 1, "disagree": 0}, "mean_difference": 0.09, "mean_absolute_difference_as_percent_of_the_mean_size": 21.7, "mean_absolute_difference_in_changes_between_members_as_percent_of_their_mean_size": 3.1}, "rev-vdW-DF2 against r²SCAN+rVV10": {"on_each_member's_sign": {"agree": 1, "disagree": 1}, "on_each_pair's_order": {"agree": 1, "disagree": 0}, "mean_difference": 0.12, "mean_absolute_difference_as_percent_of_the_mean_size": 28.9, "mean_absolute_difference_in_changes_between_members_as_percent_of_their_mean_size": 3.1}, "RPBE against r²SCAN+rVV10": {"on_each_member's_sign": {"agree": 1, "disagree": 1}, "on_each_pair's_order": {"agree": 1, "disagree": 0}, "mean_difference": 0.17, "mean_absolute_difference_as_percent_of_the_mean_size": 41.0, "mean_absolute_difference_in_changes_between_members_as_percent_of_their_mean_size": 0.0}}}]}